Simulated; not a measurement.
{"formula": "Rh2S2BrCl", "space_group": "Cm", "property": "relaxed structure and formation energy", "method": {"name": "r²SCAN+rVV10", "program": "dft", "known_error": "On layered crystals in our tests, it missed measured formation enthalpies by 0.08 eV per atom and volumes by 1.9% on average. Its competing phases and elements may have used any of our builds. Put on one zero, their energies agreed within 0.13 meV per atom in nine of ten, but about one magnetic run in fifty ended in another state."}, "notes": ["A learned potential took the relaxation's first steps, and DFT finished it. No distortion of lower symmetry was looked for, except any that an order of spins or orbitals brings, so the crystal may be unstable against one.", "The hull is built from a list of measured and predicted phases of these elements, in the same method. Most of those were relaxed by a learned potential and then loosely by DFT, which in a few left the potential's cell as it was.", "In our tests the cohesive energies of 22 transition metals missed by 0.4 eV per atom on average, and a compound carries its elements' errors in proportion.", "A label such as Rh1 counts that element's sites, in the structure's order.", "Our list of phases has no other structure of this formula, so none was compared."], "caution": "Some of these results are doubtful; see the notes after them.", "structure": {"cell": {"a": 12.826, "b": 3.413, "c": 6.298, "beta": 117.64}, "sites": [["Rh", "2a", 0, 0, 0], ["Rh", "2a", 0.4948, 0, 0.4653], ["S", "2a", 0.5999, 0, 0.2554], ["S", "2a", 0.8924, 0, 0.2093], ["Br", "2a", 0.1316, 0, 0.7887], ["Cl", "2a", 0.3775, 0, 0.69]], "relaxed_in": "r²SCAN+rVV10", "before_relaxation": {"source": "a calculated one from the Open Quantum Materials Database", "space_group": "Cm", "cell": {"a": 13.587, "b": 3.447, "c": 6.399, "beta": 116.52}, "sites": [["Rh", "2a", 0, 0, 0], ["Rh", "2a", 0.4941, 0, 0.4636], ["S", "2a", 0.5919, 0, 0.2492], ["S", "2a", 0.8994, 0, 0.2132], ["Br", "2a", 0.1229, 0, 0.7805], ["Cl", "2a", 0.3854, 0, 0.6975]]}}, "values": {"formation_energy_eV_per_atom": -0.677, "energy_above_hull_meV_per_atom": 27, "cohesive_energy_eV_per_atom": 4.11, "band_gap_eV": 0.95, "gap_is_direct": true, "least_direct_gap_eV": 0.95, "density_g_per_cm3": 5.24, "volume_Å3_per_atom": 20.35, "magnetic_order": "none", "dimensions_of_bonding": 2, "is_polar": true, "nearest_neighbours_Å": {"Rh–S": 2.28, "Rh–Cl": 2.5, "Rh–Br": 2.59}, "neighbours": {"Rh1": "3 S (2 at 2.29 and 1 at 2.31 Å), 2 Cl at 2.52 Å and 1 Br at 2.59 Å [RhS₃Cl₂Br octahedron, angles 84 to 97°]", "Rh2": "3 S (1 at 2.28 and 2 at 2.30 Å), 1 Cl at 2.50 Å and 2 Br at 2.61 Å [RhS₃ClBr₂ octahedron, angles 82 to 96°]", "S1": "3 Rh (1 at 2.28 and 2 at 2.29 Å)", "S2": "3 Rh (2 at 2.30 and 1 at 2.31 Å)", "Br": "3 Rh (1 at 2.59 and 2 at 2.61 Å)", "Cl": "3 Rh (1 at 2.50 and 2 at 2.52 Å)"}, "shortest_distances_of_other_pairs_Å": {"Rh–Rh": 3.41}, "lowest_mixture_of_other_formulas": [{"formula": "RhSCl", "space_group": "R-3m", "share_of_atoms": 0.5, "formation_energy_eV_per_atom": -0.799, "structure_is_from": "our own calculations"}, {"formula": "Rh2S3", "space_group": "Pbcn", "share_of_atoms": 0.278, "formation_energy_eV_per_atom": -0.647, "structure_is_from": "the Materials Project"}, {"formula": "RhBr3", "space_group": "C2/m", "share_of_atoms": 0.222, "formation_energy_eV_per_atom": -0.563, "structure_is_from": "the Materials Project"}], "energy_above_that_mixture_meV_per_atom": 27}, "notes_on_the_results": {"notes": ["Through its 3 S, 1 Br and 2 Cl, Rh1 shares edges with 6 Rh. Through its 3 S, 2 Br and 1 Cl, Rh2 shares edges with 6 Rh.", "The strongest bonds, judged by their lengths, form layers, and the shortest contact between those is Br–Cl at 3.49 Å.", "The formation energy is relative to fcc Rh, orthorhombic S₈, solid Br₂ and Cl₂ molecules.", "No moments survive from a start with parallel spins.", "The band gap is direct, at the zone-boundary point k = (1, 0, −0.5). Here k is in the reciprocal axes of the conventional cell.", "In our tests on compounds of Rh, Ir, Pd, Pt or Au with oxygen or a halogen, so narrow a gap in r²SCAN+rVV10 was typically 45 to 65% narrower than HSE06's, which may itself be too wide."]}, "run_times": {"relaxation_and_ground_state": ["The learned potential PET-MAD, first guess at the structure, which DFT may not use (6 atoms): 10 s on 4 vCPUs (AMD EPYC).", "r²SCAN+rVV10 single point (6 atoms, 64 k-points, spin-polarised): 17 s on 4 vCPUs (Intel Xeon).", "r²SCAN+rVV10 relaxation (6 atoms, 64 k-points, 8 steps): 18 s on 4 vCPUs (Intel Xeon).", "r²SCAN+rVV10 relaxation (6 atoms, 324 k-points, 6 steps): 24 s on 16 vCPUs (Intel Xeon).", "r²SCAN+rVV10 single point with band energies, 2 runs (6 atoms, 80 k-points): 11 s (bands at 29 k-points) and 19 s (bands at 159 k-points) on 4 vCPUs (Intel Xeon).", "Together these used 11 vCPU-minutes."]}}